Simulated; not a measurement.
{"series": "Knocking the modifier's own atom off bare Ru(0001), along the normal (3 in the cell, or 4.0 per nm²)", "what_changes": "the modifier, and with it the site", "about": "These values are gathered from the members' own records, and the series may have further members that aren't given here. A pair of members is compared in the methods that have both. The methods disagree on it if two put it in opposite orders, each by more than any stated margin, and it's otherwise too close to tell if one is within that margin. Signs are counted likewise. A percentage is null where the mean size is within the margin. Agreement between methods doesn't show that they're right.", "quantities": [{"quantity": "the least kick that takes it off, in eV", "methods_and_checks": ["Molecular dynamics in r²SCAN in VASP, on few k-points, with each threshold found to within 3%. Where surfaces are compared, each has one site, chosen for its few bonds to the host, and beside a foreign atom if any is. It needn't be the easiest site. A group's atoms all get the same velocity, and the threshold for a recoil of just one of them could be quite different. A sample was searched again in other functionals. Three thresholds in r²SCAN were checked against electron-beam damage. A threshold's largest part is the energy to free an atom, which was checked by 24 elements' cohesive energies, without zero-point or spin–orbit terms. In r²SCAN those are a mean of 0.36 eV (6%) off, and the differences between elements 0.51 eV (25%), of which 94% have the right sign. The three thresholds meet the marks that were set beforehand, but those differences miss theirs, of 20%, so a comparison between elemental solids is rough."], "members": [{"member": "added Cl: Cl from atom 60, with 3 bonds to Ru", "r²SCAN": 3.96}, {"member": "added F: F from atom 60, with 3 bonds to Ru", "note": "Its own record lists doubts.", "r²SCAN": 4.2}, {"member": "added H: H from atom 36, with 3 bonds to Ru", "r²SCAN": 3.03}, {"member": "added O: O from atom 36, with 3 bonds to Ru", "r²SCAN": 6.29}]}, {"quantity": "the frozen removal energy, in eV", "methods_and_checks": ["In VASP, on few k-points. The energy to take the kicked atoms far away with every atom frozen, theirs and the slab's, as single points on the r²SCAN structure. The slab and the free atoms are each neutral, and each the lowest that a few starting spins led to. The other methods start from r²SCAN's electronic states, and only rVV10 has long-range dispersion. Nothing relaxes, so it's more than a desorption energy. It can't be measured."], "members": [{"member": "added Cl: Cl from atom 60, with 3 bonds to Ru", "r²SCAN": 3.91, "r²SCAN+rVV10": 4.11, "PBEsol": 4.28, "RPBE": 3.39}, {"member": "added F: F from atom 60, with 3 bonds to Ru", "note": "Its own record lists doubts.", "r²SCAN": 4.14, "r²SCAN+rVV10": 4.23, "PBEsol": 4.51, "RPBE": 3.8}, {"member": "added H: H from atom 36, with 3 bonds to Ru", "r²SCAN": 3.02, "r²SCAN+rVV10": 3.06, "PBEsol": 3.16, "RPBE": 2.75}, {"member": "added O: O from atom 36, with 3 bonds to Ru", "r²SCAN": 6.13, "r²SCAN+rVV10": 6.25, "PBEsol": 6.84, "RPBE": 5.68}], "agreement": {"margin": 0.1, "all methods": {"on_each_member's_sign": {"agree": 4, "disagree": 0}, "on_each_pair's_order": {"agree": 6, "disagree": 0}}, "r²SCAN+rVV10 against r²SCAN": {"on_each_member's_sign": {"agree": 4, "disagree": 0}, "on_each_pair's_order": {"agree": 6, "disagree": 0}, "mean_difference": 0.113, "mean_absolute_difference_as_percent_of_the_mean_size": 2.6, "mean_absolute_difference_in_changes_between_members_as_percent_of_their_mean_size": 5.3}, "PBEsol against r²SCAN": {"on_each_member's_sign": {"agree": 4, "disagree": 0}, "on_each_pair's_order": {"agree": 6, "disagree": 0}, "mean_difference": 0.398, "mean_absolute_difference_as_percent_of_the_mean_size": 9.2, "mean_absolute_difference_in_changes_between_members_as_percent_of_their_mean_size": 17.9}, "RPBE against r²SCAN": {"on_each_member's_sign": {"agree": 4, "disagree": 0}, "on_each_pair's_order": {"agree": 6, "disagree": 0}, "mean_difference": -0.395, "mean_absolute_difference_as_percent_of_the_mean_size": 9.2, "mean_absolute_difference_in_changes_between_members_as_percent_of_their_mean_size": 9.0}}}]}